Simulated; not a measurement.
{"formula": "SrCa5Bi6", "space_group": "P2/m", "property": "relaxed structure and formation energy", "method": {"name": "r²SCAN+rVV10", "program": "dft"}, "notes": ["A learned potential took the relaxation's first steps, and DFT finished it. No distortion of lower symmetry was looked for, except any that an order of spins or orbitals brings, so the crystal may be unstable against one.", "The values with spin–orbit coupling rest on a further run, with no atom moved. All the others leave it out.", "The hull is built from a list of measured and predicted phases of these elements, in the same method. Most of those were relaxed by a learned potential and then loosely by DFT, which in a few left the potential's cell as it was.", "Without spin–orbit coupling, which lowers free atoms of Tl, Pb, Bi and Po, the cohesive energy is too high.", "The states at the Fermi level are averaged over about 0.1 eV.", "A label such as Ca1 counts that element's sites, in the structure's order.", "The formation energy is relative to fcc Sr (ferromagnetic in r²SCAN+rVV10, unlike the real metal; the moments lower that metal by about 8 meV per Sr atom), fcc Ca and rhombohedral Bi.", "Our list of phases has no other structure of this formula, so none was compared."], "values": {"formation_energy_eV_per_atom": -0.876, "energy_above_hull_meV_per_atom": 81, "cohesive_energy_eV_per_atom": 3.23, "band_gap_eV": 0.0, "states_at_fermi_level_per_eV_per_atom": 0.27, "unenhanced_sommerfeld_coefficient_mJ_per_K2_per_mol_of_atoms": 0.63, "density_g_per_cm3": 6.86, "volume_Å3_per_atom": 31.1, "magnetic_order": "none", "formation_energy_with_spin_orbit_eV_per_atom": -0.87, "band_gap_with_spin_orbit_eV": 0.0, "states_at_fermi_level_with_spin_orbit_per_eV_per_atom": 0.29, "dimensions_of_bonding": 3, "is_polar": false, "nearest_neighbours_Å": {"Bi–Bi": 3.15, "Ca–Bi": 3.35, "Sr–Bi": 3.47}, "neighbours": {"Sr": "8 Bi (4 at 3.47 and 4 at 3.59 Å) and 4 Ca (2 at 3.66 and 2 at 4.01 Å)", "Ca1": "8 Bi (4 at 3.41 and 4 at 3.58 Å), 2 Ca at 3.64 Å and 2 Sr at 4.01 Å", "Ca2": "8 Bi (2 at 3.41, 4 at 3.43 and 2 at 3.48 Å), 3 Ca (1 at 3.55 and 2 at 4.01 Å) and 1 Sr at 3.66 Å", "Ca3": "8 Bi at 3.35 to 3.47 Å and 4 Ca (1 at 3.58, 1 at 3.64 and 2 at 4.01 Å)", "Bi1": "6 Ca (2 at 3.35, 2 at 3.41 and 2 at 3.43 Å) and 2 Sr at 3.47 Å", "Bi2": "1 Bi at 3.15 Å, 7 Ca at 3.40 to 3.58 Å and 1 Sr at 3.59 Å"}, "lowest_mixture_of_other_formulas": [{"formula": "Ca11Bi10", "space_group": "I4/mmm", "share_of_atoms": 0.783, "formation_energy_eV_per_atom": -0.98, "structure_is_from": "the Materials Project"}, {"formula": "Sr2Bi3", "space_group": "Pnna", "share_of_atoms": 0.197, "formation_energy_eV_per_atom": -0.855, "structure_is_from": "the Materials Project"}, {"formula": "Sr2Ca3Bi4", "space_group": "P2_1/c", "share_of_atoms": 0.02, "formation_energy_eV_per_atom": -1.075, "structure_is_from": "Alexandria"}], "energy_above_that_mixture_meV_per_atom": 81}, "structure": {"cell": {"a": 5.592, "b": 8.029, "c": 8.429, "beta": 99.49}, "sites": [["Sr", "1a", 0, 0, 0], ["Ca", "1b", 0, 0.5, 0], ["Ca", "2m", 0.3565, 0, 0.673], ["Ca", "2n", 0.3558, 0.5, 0.6746], ["Bi", "2j", 0.5, 0.2569, 0], ["Bi", "4o", 0.1455, 0.2517, 0.3549]], "relaxed_in": "r²SCAN+rVV10", "before_relaxation": {"source": "a calculated one from the Alexandria database", "space_group": "P2/m", "cell": {"a": 5.753, "b": 7.854, "c": 8.641, "beta": 99.78}, "sites": [["Sr", "1a", 0, 0, 0], ["Ca", "1b", 0, 0.5, 0], ["Ca", "2m", 0.3522, 0, 0.6727], ["Ca", "2n", 0.3503, 0.5, 0.6746], ["Bi", "2j", 0.5, 0.2559, 0], ["Bi", "4o", 0.1537, 0.2527, 0.3482]]}}, "notes_on_the_results": {"notes": ["No moments survive from a start with parallel spins."], "on_the_method": {"known_error": "On compounds with a large volume per atom in our tests, it missed measured formation enthalpies by 0.06 eV per atom and volumes by 1.7% on average. Its competing phases and elements may have used any of our builds. Put on one zero, their energies agreed within 0.13 meV per atom in nine of ten, but about one magnetic run in fifty ended in another state."}}, "run_times": {"relaxation_and_ground_state": ["The learned potential PET-MAD, first guess at the structure, which DFT may not use (12 atoms): 18 s on 4 vCPUs (AMD EPYC).", "r²SCAN+rVV10 single point (12 atoms, 24 k-points, spin-polarised): 18 s on 4 vCPUs (Intel Xeon).", "r²SCAN+rVV10 single point, 3 runs (12 atoms): from 6 s (90 k-points, light settings) to 16 s (270 k-points) on 16 vCPUs (AMD EPYC), summing to 32 s.", "r²SCAN+rVV10 relaxation, 2 runs (12 atoms): 23 s (112 k-points, 7 steps) and 30 s (270 k-points, 6 steps) on 16 vCPUs (AMD EPYC).", "r²SCAN+rVV10 single point with band energies (12 atoms, 126 k-points, bands at 201 k-points): 17 s on 16 vCPUs (AMD EPYC).", "r²SCAN+rVV10 single point with density of states (12 atoms, 60 k-points, 480-point k-mesh for the density of states): 17 s on 16 vCPUs (AMD EPYC).", "r²SCAN+rVV10+SOC single point with density of states (12 atoms, 60 k-points, 480-point k-mesh for the density of states): 48 s on 16 vCPUs (AMD EPYC).", "Together these used 47 vCPU-minutes."]}}